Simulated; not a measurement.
{"formula": "PtCu5Al2", "space_group": "Pbam", "property": "orbital make-up of the electronic states", "method": {"name": "r²SCAN, with Löwdin's projections of the states", "program": "our DFT code", "known_error": "In our tests on 61 crystals, our DFT code and VASP agreed within 0.05 eV on a centre and 1 point on a share nine times in ten, but another choice of orbitals often changes a share by 10 to 60% of itself, and typically moves a centre by 0.1 eV, or by 0.3 for an early metal's d and 0.7 for a metal's p."}, "notes": ["Our DFT code projects the states on free atoms' orbitals, made orthogonal by Löwdin's method, and our own script averages over energy, so counts and shares are approximate.", "A shell's centre is the mean energy of the middle 80% of its filled states, over all its element's atoms, and its marks are the means around their 10% and 90% points. Its count includes its share of the bonds, so a formally empty shell has one too.", "Energies are from the Fermi level, and states are counted down to −12 eV, or −17 for Al 3p. A shell may have gaps between its marks, so its centre is a mean and needn't be a level. Weight in a distant band can pull a mark far out, and the centre too.", "Densities of states are of both spins, and are converged to about 5%, except beside narrow peaks and in dips. Those at the Fermi level are averaged over about 0.1 eV, so beside a steep edge they take in its tail.", "The rest of the states lies in shells that aren't named, such as most elements' outer s, or in no orbital, as between the atoms. Most metals' empty p shells aren't projected on, so their neighbours' counts and shares take in part of that weight.", "These states are calculated without spin–orbit coupling, which would split Pt 5d."], "structure": {"cell": {"a": 5.235, "b": 10.505, "c": 3.66}, "sites": [["Pt", "2a", 0, 0, 0], ["Cu", "2c", 0, 0.5, 0], ["Cu", "4g", 0.0108, 0.2543, 0], ["Cu", "4h", 0.2337, 0.6325, 0.5], ["Al", "4h", 0.2395, 0.877, 0.5]], "relaxed_in": "r²SCAN", "starting_structure": "a calculated one from the Alexandria database"}, "values": {"filled_shells": {"Pt 5d": {"electrons_per_atom": 9.1, "centre_eV": -4.17, "lower_mark_eV": -6.2, "upper_mark_eV": -1.9}, "Cu 3d": {"electrons_per_atom": 9.7, "centre_eV": -3.45, "lower_mark_eV": -4.9, "upper_mark_eV": -2.3}, "Al 3p": {"electrons_per_atom": 2.6, "centre_eV": -4.42, "lower_mark_eV": -7.9, "upper_mark_eV": -0.6}}, "states_at_the_fermi_level_per_eV_per_atom": 0.32, "mean_states_per_eV_per_atom_in_ranges_from_the_fermi_level": {"−1.5 to 0 eV": 0.3, "−0.3 to 0 eV": 0.31, "0 to 0.3 eV": 0.31, "0 to 1.5 eV": 0.27}, "shares_at_the_fermi_level_percent": {"Al 3p": 39, "Cu 3d": 21, "Pt 5d": 12, "the rest": 28}, "states_at_the_fermi_level_per_eV_per_atom_of_its_element": {"Pt 5d": 0.3, "Cu 3d": 0.11, "Al 3p": 0.5}}, "ground_state": {"method": "r²SCAN", "program": "our DFT code", "energy_above_hull_meV_per_atom": 49, "magnetic_order": "none"}, "notes_on_the_results": {"notes": ["Within 1.5 eV of the Fermi level the density of states, per eV and atom and averaged over about 0.1 eV, is highest (0.37) at −0.55 eV. Within 1.5 eV of the Fermi level it is lowest (0.20) at the upper end of that range."]}, "run_times": {"this_property": ["Our DFT code, r²SCAN single point with density of states (16 atoms, 280 k-points, 1,638-point k-mesh for the density of states): 49 s on 16 vCPUs (AMD EPYC)."]}}